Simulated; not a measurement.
{"formula": "Ba3SrIn", "space_group": "C2/m", "property": "Bader charges", "method": {"name": "r²SCAN, with Bader's analysis of the density", "program": "our DFT code", "known_error": "In our tests on over 100 crystals, our DFT code's and VASP's mean charges of an element differed by 0.01 e in the median, and by about 0.3 e at most, in perchlorates, where our DFT code's match a calculation with all the electrons."}, "notes": ["Sites are numbered by element in the order of the structure's list, and are given only where an element's atoms differ by 0.05 e or more.", "A Bader charge is not an oxidation state: in a salt it's usually smaller, and in an alloy it also counts how the atoms share the space.", "Our own script averages the atoms' charges, and gives any maximum of the density on a bond between two like atoms of a non-metal or metalloid to those atoms.", "Electrons between the atoms, as in an electride, count as an atom's unless the density has a maximum there."], "caution": "The crystal's structure or ground state is in some doubt; see the notes after the results.", "values": {"mean_charges_e": {"Ba": 0.73, "Sr": -0.3, "In": -1.88}, "charges_of_unlike_sites_e": {"Ba1": 0.9, "Ba2": 0.6, "Ba3": 0.7}, "mean_basin_volumes_Å3": {"Ba": 44.9, "Sr": 70.4, "In": 60.0}, "electrons_outside_the_atoms_per_formula_unit": 0.02}, "structure": {"cell": {"a": 23.221, "b": 4.368, "c": 10.845, "beta": 105.06}, "sites": [["Ba", "4i", 0.0032, 0, 0.1785], ["Ba", "4i", 0.1765, 0, 0.8859], ["Ba", "4i", 0.1948, 0, 0.2984], ["Sr", "4i", 0.4068, 0, 0.459], ["In", "4i", 0.3936, 0, 0.9395]], "relaxed_in": "r²SCAN", "starting_structure": "a calculated one from the Alexandria database"}, "ground_state": {"method": "r²SCAN", "program": "our DFT code", "energy_above_hull_meV_per_atom": 35, "magnetic_order": "antiferromagnetic"}, "notes_on_the_results": {"notes": ["The density has maxima away from the nuclei, whose 0.02 electrons per formula unit belong to no atom.", "The remaining notes are on the crystal's structure and ground state.", "Only some starts reach its moments, and DFT often gives such a metal moments that the real one lacks, so this one's may not be real."]}, "run_times": {"this_property": ["Our DFT code, r²SCAN single point with Bader charges (20 atoms, 96 k-points, spin-polarised): 19 min on 32 vCPUs (AMD EPYC)."]}}